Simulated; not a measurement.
{"formula": "ZnS", "space_group": "P3m1", "property": "refractive index and optical absorption", "method": {"name": "r²SCAN by independent particles, moved to HSE06's gap, without excitons, local fields, phonons or spin–orbit coupling", "program": "dft", "known_error": "In our tests on 54 crystals with direct gaps over 1.2 eV, it missed the refractive index measured below the gap by 3% on average, while Abbe numbers were about a quarter too high, and absorption near the edge was often only half the measured."}, "notes": ["The onsets share the error of HSE06's gap. In our tests on 150 semiconductors to which it gave 1 to 4 eV, HSE06 missed the measured gap by 0.3 eV on average, and was up to about 1 eV too narrow in ionic ones.", "The remaining notes are on the crystal's structure and ground state.", "The gap in r²SCAN is typically 20 to 30% too narrow, by our tests."], "values": {"refractive_index_at_long_wavelengths": 2.28, "electronic_permittivity": 5.21, "refractive_index_at_589_nm": 2.37, "birefringence_at_long_wavelengths": 0.006, "birefringence_at_589_nm": 0.007, "abbe_number": 20, "onset_of_direct_absorption_at_1_per_μm_eV": 3.43, "onset_above_band_gap_eV": 0.03, "onset_of_direct_absorption_at_10_per_μm_eV": 4.63, "direct_absorption_at_589_nm_per_μm": 0, "efficiency_of_an_ideal_solar_cell_0.5_μm_thick_by_direct_absorption_percent": 1.5}, "measured": ["Measured on ZnS (phase not stated): electronic permittivity 5.07 (square of refractive index, labelled sodium D line).", "Measured on ZnS (phase not stated): electronic permittivity 5.17.", "Measured on ZnS (phase not stated): electronic permittivity 5.1 (from n squared).", "Measured on ZnS (cubic, F-43m): refractive index 2.35 (at 633 nm, bulk).", "Measured on ZnS (phase not stated): refractive index 2.35 (visible to near-IR).", "Measured on ZnS (β, cubic, F-43m): refractive index 2.368 (single crystal, at 589 nm).", "Measured on ZnS (wurtzite, P63mc): size of the birefringence 0.02.", "Measured on ZnS (wurtzite, P63mc): size of the birefringence 0.004 (single crystal, at 1400 nm)."], "structure": {"cell": {"a": 3.81, "c": 56.066}, "sites": [["Zn", "1a", 0, 0, 0], ["Zn", "1a", 0, 0, 0.1112], ["Zn", "1a", 0, 0, 0.2223], ["Zn", "1a", 0, 0, 0.3335], ["Zn", "1a", 0, 0, 0.4446], ["Zn", "1a", 0, 0, 0.5558], ["Zn", "1a", 0, 0, 0.667], ["Zn", "1a", 0, 0, 0.8335], ["Zn", "1b", "1/3", "2/3", 0.0556], ["Zn", "1b", "1/3", "2/3", 0.2779], ["Zn", "1b", "1/3", "2/3", 0.5002], ["Zn", "1b", "1/3", "2/3", 0.7225], ["Zn", "1b", "1/3", "2/3", 0.889], ["Zn", "1c", "2/3", "1/3", 0.1667], ["Zn", "1c", "2/3", "1/3", 0.389], ["Zn", "1c", "2/3", "1/3", 0.6114], ["Zn", "1c", "2/3", "1/3", 0.778], ["Zn", "1c", "2/3", "1/3", 0.9445], ["S", "1a", 0, 0, 0.0416], ["S", "1a", 0, 0, 0.1528], ["S", "1a", 0, 0, 0.2639], ["S", "1a", 0, 0, 0.3751], ["S", "1a", 0, 0, 0.4862], ["S", "1a", 0, 0, 0.5974], ["S", "1a", 0, 0, 0.7086], ["S", "1a", 0, 0, 0.8751], ["S", "1b", "1/3", "2/3", 0.0973], ["S", "1b", "1/3", "2/3", 0.3196], ["S", "1b", "1/3", "2/3", 0.5419], ["S", "1b", "1/3", "2/3", 0.7641], ["S", "1b", "1/3", "2/3", 0.9306], ["S", "1c", "2/3", "1/3", 0.2084], ["S", "1c", "2/3", "1/3", 0.4307], ["S", "1c", "2/3", "1/3", 0.6531], ["S", "1c", "2/3", "1/3", 0.8196], ["S", "1c", "2/3", "1/3", 0.9861]], "relaxed_in": "r²SCAN", "starting_structure": "a calculated one from the Materials Project"}, "ground_state": {"method": "r²SCAN", "program": "dft", "energy_above_hull_meV_per_atom": 0, "magnetic_order": "none"}, "notes_on_the_results": {"notes": ["Every transition is moved up by 0.67 eV, which makes the least direct gap 3.39 eV, as in HSE06. That is also its band gap.", "The transition across r²SCAN's least direct gap, at Γ, is allowed: its Kane energy 2|p|²/m is 11.11 eV, as a mean over polarisations (11 across c and 12 along c). That is summed over the 7 transitions within about 0.03 eV of the lowest.", "The polarisations' onsets lie close together: their spread, from where one reaches 1 per μm to where all do, is 0.02 eV.", "Up to 10 eV, the mean ε₂, smoothed by 0.1 eV, has peaks of 14 at 7.1 eV and 8.9 at 8.7 eV."]}, "run_times": {"this_property": ["HSE06 single point with band energies (36 atoms, 36 k-points, bands at 1 k-point): 55 s on 32 vCPUs (AMD EPYC).", "r²SCAN single point with independent-particle optics (36 atoms, 64 k-points, 298 bands, k·p interpolation between the k-points): 73 s on 16 vCPUs (AMD EPYC).", "r²SCAN single point with independent-particle optics (36 atoms, 64 k-points, 1 k-point for the optics, 64 empty bands): 29 s on 16 vCPUs (AMD EPYC).", "Together these used 57 vCPU-minutes."]}}